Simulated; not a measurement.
{"formula": "TiSn", "space_group": "Pnma", "property": "Mössbauer parameters", "of": {"nucleus": "119Sn"}, "method": {"name": "r²SCAN", "program": "dft", "known_error": "In our tests its isomer shifts missed 27 measured ones by 0.12 mm/s on average, and its splittings were typically a quarter off, and too large for tin(II)."}, "notes": ["The parameters are for atoms at rest. Velocities are for the γ ray of 23.87 keV. The splitting has the sign of eQVzz, for the excited level's tabulated quadrupole moment Q of −132 mb (Stone, IAEA, INDC(NDS)-0833, 2021).", "The isomer shift is against CaSnO₃ or SnO₂, from the density at the nucleus by a straight line that is fitted to the measured shifts of 27 sites. How well it ranks similar crystals hasn't been tested.", "Spin–orbit coupling is left out, which can move the gradients at and beside Sn. In our tests it moved some heavy elements' by next to nothing, and Bi's in Bi₂Se₃ by over half."], "structure": {"cell": {"a": 7.087, "b": 4.177, "c": 5.453}, "sites": [["Ti", "4c", 0.1877, 0.25, 0.1515], ["Sn", "4c", 0.0482, 0.25, 0.6795]], "relaxed_in": "r²SCAN", "starting_structure": "a guess, made by putting other elements into a structure that a learned potential had relaxed, and scaling its cell"}, "values": {"sites": {"Sn": {"isomer_shift_mm_per_s": 1.8, "quadrupole_splitting_mm_per_s": -0.73, "Vzz_1e21_V_per_m2": 8.71, "asymmetry": 0.21, "Vzz_axis": "towards a neighbouring Ti"}}}, "ground_state": {"method": "r²SCAN", "program": "dft", "energy_above_hull_meV_per_atom": 181, "magnetic_order": "none"}, "notes_on_the_results": {"notes": ["By Löwdin's projections, Sn's valence shell holds 1.38 s and 3.09 p electrons, of which the p orbital along the axis of Vzz holds 0.96 electrons, and the two across it 1.06 each on average. These counts move charge from anions to cations, so they compare only between sites with like neighbours, and to about 0.03 electron. In our tests an imbalance of under 0.2 electron followed the gradient poorly. In a few test crystals an s electron was worth about +3.6 mm/s of shift, and a p electron −0.4."]}, "run_times": {"this_property": ["r²SCAN single point with electric field gradients, 2 runs (8 atoms): 10 s (1,176 k-points) and 15 s (2,464 k-points) on 16 vCPUs (AMD EPYC).", "r²SCAN single point (8 atoms, 540 k-points): 26 s on 4 vCPUs (AMD EPYC).", "Together these used 8.4 vCPU-minutes."]}}